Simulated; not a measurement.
{"formula": "La2Mg4IrPd", "space_group": "Amm2", "property": "surface energy and work function", "of": {"face": "(0 0 1)", "terminations": ["half a plane of La, with 2 Mg at 1.00 Å and Ir at 1.73 Å beneath it as cut", "half a plane of La, with La at 1.30 Å, 2 Mg at 2.26 Å and Pd at 2.97 Å beneath it as cut"]}, "method": {"name": "r²SCAN on a slab", "program": "dft", "known_error": "In our r²SCAN tests, work functions were 0.2 eV too low on average and up to 0.7 (37 faces of 16 crystals), and five elements' mean surface energies within 21% of measurement; compounds' are untested."}, "notes": ["The surface stress is rough: in our test on one face of a metal, it went from 0.8 to 1.9 N/m with the mesh and the thickness.", "The cut leaves half of one plane on each side, and a face that ends in a whole plane can have very different values.", "The cut breaks 25.2 La–Mg (3.40 to 3.52 Å), 5.6 Mg–Mg (3.40 Å), 4.2 La–Pd (2.97 to 3.10 Å) and 2.8 La–Ir (3.03 Å) bonds per nm², for the two new faces together.", "The slab's two sides differ, so its energy and stress are their means, and any pair of numbers is in the order of the terminations.", "The slab is bare and stoichiometric. A learned potential (PET-OMat) chose its cut and starting positions, from which r²SCAN relaxed it, with its middle held. A reconstruction may have been missed, and no other thickness was tried.", "The values leave out spin–orbit coupling."], "values": {"mean_surface_energy_J_per_m2": 0.91, "work_function_eV": [3.03, 2.54], "mean_tensile_surface_stress_averaged_over_directions_N_per_m": 1.0, "outer_atoms_move_out_from_slab_middle_A": [{"La": 0.0}, {"La": -0.2}]}, "structure": {"cell": {"a": 8.404, "b": 4.247, "c": 10.45}, "sites": [["La", "2a", 0, 0, 0], ["La", "2b", 0.5, 0, 0.1242], ["Mg", "4c", 0.1908, 0, 0.7204], ["Mg", "4c", 0.3012, 0, 0.4076], ["Ir", "2a", 0, 0, 0.2901], ["Pd", "2b", 0.5, 0, 0.8401]], "relaxed_in": "r²SCAN", "starting_structure": "a calculated one from the Open Quantum Materials Database", "slab": {"atoms": 48, "thickness_A": 15.7, "surface_cell": {"a": 4.25, "b": 16.81, "gamma": 90.0}}}, "ground_state": {"method": "r²SCAN", "program": "dft", "energy_above_hull_meV_per_atom": 1, "magnetic_order": "none"}, "notes_on_the_results": {"notes": ["Another cut of this face gives 0.85 J/m², as the mean of its two sides."]}, "run_times": {"this_property": ["The learned potential PET-OMat, first guess at the structure, which DFT may not use (8 atoms): 8 s on 4 vCPUs (Intel Xeon).", "The learned potential PET-OMat, screening and relaxations of candidate slabs, 3 runs (at most 112 atoms): from 33 s (1 face) to 3.1 min (13 faces) on 16 vCPUs (AMD EPYC), summing to 4.4 min.", "r²SCAN relaxation in a fixed cell, 5 runs (cell with vacuum): from 37 s (16 atoms, 81 k-points, 4 steps) to 2.9 min (48 atoms, 27 k-points, 6 steps) on 16 vCPUs, summing to 7.7 min.", "r²SCAN single point, 10 runs: from 25 s (8 atoms, 1,183 k-points) to 3.0 min (32 atoms, 78 k-points, cell with vacuum) on 16 vCPUs (Intel Xeon), summing to 14 min.", "Together these used 7.1 vCPU-hours.", "These runs were for 5 cuts of its faces together."]}}